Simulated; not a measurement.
{"material": "amorphous In₇₁Zn₂₉ oxide", "family": "amorphous oxide semiconductors", "design": {"base": "In", "second": "Zn", "second_percent": 29, "third": null, "third_percent": 0, "fourth": null, "fourth_percent": 0}, "nominal_atomic_percent": {"In": 30.15, "O": 57.54, "Zn": 12.31}, "method": "One cell of this glass, which learned potentials quenched from the melt and DFT then relaxed. One cell's values scatter about the glass's. Springs kept the hot anions from pairing. So fast a quench leaves more disorder than a real glass has, and the composition may really crystallise or unmix. VASP then calculated the cells in r²SCAN+rVV10 at one k-point, without spin. A cell counts as relaxed if no force is over 0.15 eV/Å. A learned potential proposes how the ions follow a strain or a field, and directions in which it slides are pinned. That can leave one cell's modulus a fifth too high. The moduli are Voigt's averages, an upper bound. Neighbours are counted within 1.32 times the cation's usual distance to its three nearest anions, and their means are over the cations. The mean bond length averages each kind of bond's median. The formation energy is from the elements' crystals and molecules, whose runs had their own cutoff and k-meshes, with no correction. The electrons' responses are plain r²SCAN's. ε∞ is from our DFT code, by perturbation theory on a 3×3×3 mesh, with the cells as VASP had relaxed them. The ions' part of κ is VASP's, with Born charges from a finite field at one k-point. The spectrum is VASP's, of independent electrons on a 3×3×3 mesh, with the empty bands raised by HSE06's shift. Tauc's line is fitted where α is 30,000 to 200,000 per cm, and no gap is given where it ends well below the cells' lowest transitions. The index is at 633 nm, from our DFT code's ε∞, with that spectrum's dispersion.", "check_against_measurements": {"summary": "Against measurements on dense films and bulk glasses of oxides and oxynitrides, this method's mean error, and its root-mean-square error in a change, were: density 1% low and 5% (45 cases); Young's modulus 18% low and 21% (29 cases); index 1% high and 3% (34 cases); dielectric constant κ 3% low and 37% (76 cases); Tauc gap 13% low and 23% (31 cases, and 1 with no value). Over amorphous materials of all sorts, they were 1% high and 2% for 50 bond lengths, and 1% high and 13% for 53 coordination numbers. No formation energy or thermal conductivity was compared. Those cases had ε∞ from VASP's finite field at one k-point, so the index and κ with our DFT code's ε∞ haven't been compared with measurements.", "properties": {"density": {"bar": "met", "least_change_taken_as_resolved": "12%"}, "Young's modulus": {"bar": "missed, with an error in a change of 21% (23% among films), against a bar of 11% and 64% for predicting no change", "least_change_taken_as_resolved": "26%"}, "refractive index": {"bar": "missed, with an error in a change of 4.1% among films, against a bar of 3.5% and 19% for predicting no change", "least_change_taken_as_resolved": "7%"}, "dielectric constant κ": {"bar": "missed, with an error in a change of 37% (45% among films), against a bar of 15% and 90% for predicting no change", "least_change_taken_as_resolved": "57%"}, "mean bond length": {"bar": "missed, with an error in a change of 2.7% among films, against a bar of 2% and 22% for predicting no change", "least_change_taken_as_resolved": "4%"}, "mean coordination number": {"bar": "missed, with an error in a change of 13% (15% among films), against a bar of 10% and 69% for predicting no change", "least_change_taken_as_resolved": "17%"}}}, "atoms_in_the_cell": {"In": 30, "O": 57, "Zn": 12}, "density_g_per_cm3": 6.595, "youngs_modulus_gpa": 103.381, "mean_coordination": 5.286, "mean_bond_length_angstrom": 2.114, "formation_energy_ev_per_atom": -1.728, "static_dielectric_constant": 15.723, "refractive_index": 2.211, "bulk_modulus_gpa": 122.91, "shear_modulus_gpa": 38.013, "electronic_dielectric_constant": 4.515, "hse06_gap_between_levels_at_gamma_ev": 2.125, "failures": [], "structure_from_the_learned_potential": {"cubic_cell_side_angstrom": 10.913, "positions_angstrom": {"In": [[7.523, 8.187, 10.024], [4.097, 1.399, 2.837], [2.18, 7.064, 6.563], [2.259, 7.519, 2.803], [4.029, 10.005, 5.149], [1.659, 3.888, 3.662], [4.387, 7.794, 9.825], [1.551, 6.697, 10.47], [5.249, 8.725, 2.146], [9.825, 6.741, 7.601], [7.456, 0.636, 4.072], [2.0, 9.453, 8.341], [4.088, 3.98, 6.449], [6.966, 9.066, 7.016], [0.76, 3.859, 7.548], [7.85, 1.16, 9.132], [9.487, 3.026, 3.033], [6.87, 5.163, 8.996], [5.164, 6.545, 4.64], [8.308, 8.504, 4.058], [10.388, 8.617, 1.377], [5.291, 10.856, 10.395], [0.546, 0.084, 3.352], [1.325, 3.027, 0.559], [1.741, 1.353, 5.942], [6.949, 2.904, 0.912], [9.599, 4.498, 10.106], [4.254, 4.776, 1.8], [2.344, 10.123, 0.498], [4.079, 3.881, 9.725]], "O": [[9.703, 0.321, 8.578], [3.868, 6.082, 6.199], [5.407, 4.071, 8.131], [4.035, 8.373, 3.795], [2.713, 3.623, 8.174], [7.934, 3.227, 9.966], [8.229, 10.316, 5.597], [8.576, 8.278, 8.219], [0.419, 2.118, 3.172], [0.273, 8.501, 7.599], [9.678, 9.93, 2.898], [0.177, 10.885, 5.44], [4.271, 1.779, 10.018], [0.528, 5.707, 6.643], [5.408, 0.737, 4.387], [2.814, 2.969, 2.128], [7.875, 4.319, 2.291], [4.212, 10.68, 1.479], [2.063, 3.41, 5.6], [8.654, 4.91, 7.777], [8.877, 7.206, 2.37], [6.655, 7.863, 5.262], [5.509, 4.502, 4.959], [5.653, 6.515, 2.464], [10.409, 3.991, 1.116], [2.672, 7.265, 8.742], [7.457, 1.761, 7.19], [0.233, 3.135, 9.502], [3.59, 9.829, 9.663], [8.248, 1.481, 2.3], [0.82, 9.0, 10.292], [1.697, 0.638, 7.98], [0.629, 6.859, 1.472], [1.198, 7.557, 4.615], [2.576, 9.141, 6.373], [8.018, 6.112, 10.607], [6.807, 10.183, 8.96], [5.453, 2.968, 2.409], [7.005, 9.719, 2.795], [3.962, 1.782, 6.575], [2.952, 5.551, 3.223], [2.637, 0.47, 4.169], [6.047, 7.162, 8.774], [1.207, 0.975, 0.168], [6.997, 0.913, 0.155], [10.647, 4.747, 3.737], [5.836, 8.763, 0.189], [9.552, 7.62, 5.519], [1.37, 9.45, 2.218], [2.614, 4.782, 0.101], [8.147, 2.7, 4.706], [5.565, 4.57, 0.135], [5.259, 10.179, 6.764], [3.228, 7.745, 0.76], [10.786, 6.045, 9.423], [10.423, 2.464, 6.627], [8.984, 9.402, 0.054]], "Zn": [[8.563, 3.303, 6.57], [3.36, 1.546, 8.395], [10.672, 6.244, 4.832], [7.358, 6.106, 1.591], [10.067, 9.388, 9.131], [10.106, 5.691, 2.083], [8.159, 10.639, 1.384], [5.769, 1.134, 6.541], [0.337, 1.191, 9.329], [9.536, 0.628, 6.566], [0.192, 8.974, 5.682], [6.704, 3.706, 3.82]]}}, "structure_relaxed_by_dft": {"cubic_cell_side_angstrom": 10.898, "positions_angstrom": {"In": [[7.516, 8.184, 10.014], [4.088, 1.408, 2.828], [2.176, 7.066, 6.554], [2.25, 7.514, 2.806], [4.018, 10.009, 5.134], [1.662, 3.89, 3.66], [4.384, 7.78, 9.816], [1.545, 6.698, 10.457], [5.231, 8.71, 2.14], [9.811, 6.734, 7.59], [7.447, 0.631, 4.066], [1.997, 9.446, 8.33], [4.082, 3.96, 6.436], [6.949, 9.025, 7.011], [0.767, 3.861, 7.54], [7.84, 1.153, 9.122], [9.477, 3.027, 3.022], [6.861, 5.163, 8.985], [5.132, 6.53, 4.627], [8.285, 8.489, 4.058], [10.365, 8.599, 1.388], [5.281, 10.841, 10.385], [0.539, 0.087, 3.352], [1.34, 3.036, 0.543], [1.728, 1.35, 5.938], [6.938, 2.9, 0.903], [9.588, 4.492, 10.098], [4.251, 4.783, 1.792], [2.337, 10.109, 0.503], [4.083, 3.886, 9.703]], "O": [[9.687, 0.315, 8.574], [3.85, 6.061, 6.193], [5.41, 4.069, 8.104], [4.023, 8.359, 3.797], [2.713, 3.602, 8.17], [7.93, 3.218, 9.944], [8.206, 10.28, 5.584], [8.567, 8.268, 8.212], [0.422, 2.119, 3.177], [0.279, 8.48, 7.589], [9.658, 9.912, 2.911], [0.165, 10.871, 5.438], [4.285, 1.79, 10.013], [0.528, 5.7, 6.636], [5.4, 0.742, 4.37], [2.81, 2.98, 2.117], [7.868, 4.311, 2.279], [4.203, 10.663, 1.479], [2.068, 3.403, 5.593], [8.64, 4.91, 7.757], [8.863, 7.198, 2.375], [6.648, 7.811, 5.263], [5.454, 4.479, 4.915], [5.637, 6.503, 2.452], [10.405, 3.981, 1.117], [2.674, 7.255, 8.734], [7.475, 1.738, 7.172], [0.239, 3.14, 9.494], [3.586, 9.817, 9.649], [8.246, 1.478, 2.295], [0.82, 8.979, 10.287], [1.694, 0.638, 7.972], [0.631, 6.844, 1.475], [1.187, 7.55, 4.613], [2.575, 9.142, 6.362], [8.018, 6.113, 10.592], [6.791, 10.17, 8.947], [5.443, 2.969, 2.389], [6.985, 9.699, 2.792], [3.964, 1.762, 6.566], [2.95, 5.552, 3.226], [2.625, 0.481, 4.154], [6.041, 7.16, 8.75], [1.223, 0.981, 0.165], [6.981, 0.913, 0.16], [10.63, 4.736, 3.732], [5.831, 8.752, 0.189], [9.522, 7.598, 5.519], [1.364, 9.438, 2.222], [2.621, 4.797, 0.095], [8.145, 2.693, 4.7], [5.573, 4.586, 0.118], [5.258, 10.141, 6.742], [3.235, 7.743, 0.776], [10.767, 6.041, 9.412], [10.423, 2.458, 6.624], [8.975, 9.39, 0.059]], "Zn": [[8.558, 3.304, 6.565], [3.365, 1.526, 8.391], [10.646, 6.23, 4.825], [7.347, 6.098, 1.589], [10.059, 9.371, 9.122], [10.084, 5.682, 2.078], [8.14, 10.626, 1.38], [5.778, 1.115, 6.537], [0.331, 1.197, 9.314], [9.499, 0.632, 6.554], [0.174, 8.964, 5.673], [6.693, 3.688, 3.819]]}}, "run_times": ["melt and quench on the learned potential PET-MAD-S 1.6, 5 runs (99 atoms): 2,099 to 6,553 s each on 16 vCPUs (AMD EPYC, Intel Xeon).", "r²SCAN response to a field in our DFT code, 4 runs (99 to 101 atoms): 30 to 31 s each on one H100."]}